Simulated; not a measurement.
{"formula": "TaON", "space_group": "C2/m", "property": "point defect", "of": {"defect": "C on O's site", "site": ["O", "4i", 0.3649, 0, 0.7892]}, "method": {"name": "r²SCAN supercell at one k-point, searched from several starting structures in PBEsol, relaxed in VASP, given its energies by single points in our DFT code, corrected for its size, and set against HSE06's band edges", "program": "VASP 6.6.1 for the supercells' structures, with our DFT code for their energies, our DFT code for the band edges and the permittivity, and pydefect 0.10.1 for the correction", "known_error": "Twenty-four acceptors' levels were 0.26 eV from measured ones on average, and mostly too deep; formation energies were 0.5 eV off for Schottky and Frenkel pairs, nearly all in halides, and a like calculation of neutral oxygen vacancies was 0.8 eV off. All those tests but the oxygen vacancies' had VASP's energies for the supercells, and not our DFT code's. The cells weren't relaxed again in our DFT code, which would usually change the energies only slightly. A capture's relaxation and emission peak are more sensitive to that."}, "notes": ["No charge more positive than +4 was calculated, though it may reach one, so a level may be missing, and the formation energy too high. Only the nearest neighbours are listed, so longer bonds may be left out. In such a compound of Ta, HSE06's gap may be too wide as well as too narrow, and the levels' depths err with it. The edges' error also passes into the formation energies of charged states, and of those with a shallow or localised carrier.", "The remaining notes are on the crystal's structure and ground state.", "A real form can lie above another if it is made at high pressure or temperature. DFT can also misrank two forms, as r²SCAN puts rutile above anatase, and hcp Co above bcc.", "The gap in r²SCAN is typically 20 to 30% too narrow, by our tests."], "values": {"host_band_gap_eV": 3.38, "stable_charges": [4, -2], "further_charges_may_be_stable": true, "transition_levels": [{"charges": "+4/-2", "above_valence_band_eV": 1.99, "below_conduction_band_eV": 1.39}], "formation_energy_with_fermi_level_at_valence_band_top_eV": {"+4": -3.95, "+3": -1.36, "+2": null, "+1": 2.57, "0": 4.69, "-1": 6.29, "-2": 8.0}, "formation_energy_with_fermi_level_in_mid_gap_eV": null, "growth_for_these_energies": {"favours_the_defect": "most", "chemical_potentials_from_elements_at_0_K_eV": {"C": 0.0, "O": -3.69}, "in_equilibrium_with": ["elemental C", "solid TaN from the Materials Project"]}, "capture_of_a_carrier": {"charge_before": -2, "captures": "hole", "zero_phonon_line_eV": 1.71, "relaxation_energy_eV": 0.74, "mean_phonon_energy_meV": 56, "huang_rhys_factor": 13.3, "classical_barrier_to_nonradiative_capture_eV": 0.32, "emission_peak_if_radiative_eV": 0.97, "emission_width_at_300_K_eV": 0.54}}, "structure": {"cell": {"a": 13.063, "b": 3.857, "c": 6.722, "beta": 107.68}, "sites": [["Ta", "4i", 0.1023, 0, 0.2078], ["Ta", "4i", 0.1885, 0, 0.8049], ["O", "4i", 0.1403, 0, 0.5065], ["O", "4i", 0.3649, 0, 0.7892], ["N", "4i", 0.0543, 0, 0.863], ["N", "4i", 0.2586, 0, 0.1476]], "relaxed_in": "r²SCAN", "starting_structure": "a measured one from the Crystallography Open Database"}, "ground_state": {"method": "r²SCAN", "program": "our DFT code", "energy_above_hull_meV_per_atom": 42, "magnetic_order": "none"}, "notes_on_the_results": {"notes": ["Charges from +4 to −2 were calculated, in a supercell of 72 atoms whose images lie 9.7 Å apart. There, at one mean-value k-point, away from Γ, VASP relaxed 21 defect structures with PBEsol, and then, with r²SCAN, the best at each charge that the defect held. A relaxation stops, often at its first step in the second functional, once it is predicted to gain under 4 meV more in the first or 8 meV in the second, and that gain is counted. One that runs out of steps may have up to 50 meV left. The size correction (after Kumagai and Oba) uses a static permittivity of 31 to 41 by axis. Of two sites it is on the one that is lowest at a charge of −2, by 1.21 eV in PBEsol. Its other charges were started only there, and on another site its levels may differ.", "Aligned by the mean electrostatic potential, HSE06's valence-band top lies 0.51 eV below r²SCAN's, and its conduction-band bottom 0.24 eV above r²SCAN's, whose gap is 2.63 eV with the supercell's settings. These values leave out spin–orbit coupling, which hardly changes the ground state's gap. Unless it is said below, a deep level stays put while those edges move, so its depth changes by that edge's shift.", "The formation energies and levels are from single points in our DFT code with r²SCAN, at the same k-point, on the structures that VASP relaxed: the perfect cell's and the defect's at charges of +4, +3, +2, +1, 0, −1 and −2. The elements' energies are our DFT code's too, as the chemical potentials are. The structures, the spins, the orbitals that decide which states count and the relaxation that follows a capture are VASP's. So are r²SCAN's own gap and band edges above, and the energy by which the perfect crystal traps a carrier, which therefore compares only roughly with the energies here.", "The level (+4/−2) takes more than one electron at once, but a charge between may be stable, so a negative U isn't shown.", "At a charge of −2, it has 3 Ta at 1.96 to 2.08 Å, where O had 3 Ta at 1.97 to 2.34 Å. At a charge of +4, it has 2 O at 1.29 Å, where O had 3 Ta at 1.97 to 2.34 Å (of which 3 Ta are now 2.34 to 3.15 Å away), and lies 1.2 Å off the site, and 2 O atoms have moved 0.7 to 0.9 Å towards the defect's site.", "At a charge of +2 it or the atoms near it can rearrange, but the best such structure that was found didn't come out stable: it has 1 O at 1.27 Å and 1 Ta at 2.13 Å, where O had 3 Ta at 1.97 to 2.34 Å (of which 2 Ta are now 2.26 to 2.90 Å away), and lies 0.8 Å off the site, and one O atom has moved 0.9 Å towards the defect's site.", "At a charge of −2 the defect can capture a hole from the valence-band top, which frees 1.71 eV. The atoms then move, by 2.7 amu^½ Å in mass-weighted distance, and give 0.74 eV to phonons, so the emission peaks at 0.97 eV. Of that relaxation, 0.20 eV is the correction for the cell's size, mostly for the ions' polarisation beyond it. The motion and its forces are only those within the cell. By the forces that set off that motion, the phonons' mean energy is 56 meV, and so the Huang–Rhys factor is 13. That makes the band 0.48 eV wide at half its height in the cold, and 0.54 eV at 300 K. The two states' parabolas cross 0.32 eV up, which is the classical barrier to capture without light. Any error in HSE06's gap passes into these energies. This capture is at the level (−1/−2), 1.71 eV above the valence-band top and 1.66 eV below the conduction-band bottom. That isn't among the levels above, since the state at a charge of −1 misses being stable by 0.28 eV where it comes nearest. In that state, with one unpaired electron and 54% of the atoms' spin on one C, it has 3 Ta at 2.00 to 2.26 Å, where O had 3 Ta at 1.97 to 2.34 Å. Stiff modes rule the phonons' mean energy, so the Huang–Rhys factor is a lower bound. The hole is taken from its band's edge, though by this method it first traps itself in this crystal, by perhaps 0.16 eV, which would lower the zero-phonon line by as much. In our tests in GaN, this method's emission peaks were 0.15 to 0.9 eV too low.", "N₂ and O₂ are taken as no richer than at 1000 K and 1 bar, and all else is at 0 K. With the Fermi level near enough to the valence-band top its energy is below zero, so it would form until it had pushed the Fermi level back.", "With two or more holes, this defect may have a lower structure than the search found, since the atoms around it can then bond or move in more ways than were tried. So the values that this is likeliest to change aren't given, and the others are for the structures that were found.", "The remaining notes are on the crystal's structure and ground state.", "The crystal lies 42 meV per atom above another structure of this formula, a measured one (COD 1525454) in space group P2_1/c."]}, "run_times": {"this_property": ["Our DFT code, r²SCAN single point, 9 runs: from 8 s (12 atoms, 72 k-points) to 2.3 min (72 atoms, 1 k-point, spin-polarised, charged cell) on 4 vCPUs, summing to 8.2 min.", "Our DFT code, HSE06 single point with band energies (12 atoms, 72 k-points, bands at 7 k-points): 78 s on 16 vCPUs (AMD EPYC).", "Our DFT code, r²SCAN single point with band energies (12 atoms, 135 k-points, bands at 4 k-points): 10 s on 4 vCPUs (AMD EPYC).", "Our DFT code, r²SCAN DFPT Γ-point phonons, permittivity and Born charges with their ground state (12 atoms, 96 k-points, further k-points of its own for the field's response): 35 s on 16 vCPUs (AMD EPYC).", "pydefect, finite-size charge corrections, 25 runs: 2 to 3 s each on 4 vCPUs, summing to 57 s.", "Its runs, timed or not, include those on the perfect crystal, and any on an element, but not those behind its hull of competing phases."]}}